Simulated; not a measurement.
{"formula": "MgScInBr6", "space_group": "P312", "property": "effective masses", "method": {"name": "r²SCAN+rVV10 without spin–orbit coupling or phonons, as the bare bands' conductivity masses, averaged over each edge's carriers at 300 K", "program": "The DFT code and BoltzTraP2 26.3.1"}, "notes": ["A carrier's mass is the harmonic mean over directions.", "The distance to the next band is the least at one k-point, among the states within 0.1 eV of the edge.", "The remaining notes are on the crystal's structure and ground state.", "The gap of a halide in r²SCAN+rVV10 is typically 25 to 35% too narrow, by our tests."], "caution": "Some of these results are doubtful; see the notes after them.", "structure": {"cell": {"a": 6.882, "c": 6.968}, "sites": [["Mg", "1a", 0, 0, 0], ["Sc", "1c", "1/3", "2/3", 0], ["In", "1f", "2/3", "1/3", 0.5], ["Br", "6l", 0.04, 0.335, 0.2206]], "relaxed_in": "r²SCAN+rVV10", "starting_structure": "a calculated one from the Alexandria database"}, "values": {"electron_mass_mₑ": 4.4, "electron_masses_by_direction_mₑ": {"in the ab plane": 5.5, "along c": 3.1}, "electron_density_of_states_mass_mₑ": 6.8, "effective_density_of_conduction_states_at_300_K_per_cm3": 4.5e+20, "conduction_bottom_at": "L", "distance_to_the_next_conduction_band_eV": 0.01, "hole_mass_mₑ": 0.74, "hole_masses_by_direction_mₑ": {"in the ab plane": 0.94, "along c": 0.52}, "hole_density_of_states_mass_mₑ": 0.73, "effective_density_of_valence_states_at_300_K_per_cm3": 1.6e+19, "valence_top_at": "A", "distance_to_the_next_valence_band_eV": 1.44}, "ground_state": {"method": "r²SCAN+rVV10", "program": "dft", "energy_above_hull_meV_per_atom": 32, "magnetic_order": "none"}, "notes_on_the_results": {"on_the_method": {"known_error": "We have no test on bands as narrow as its electrons', whose masses depend strongly on the functional, and whose real carriers often hop as small polarons, while in our tests the holes' masses of nine semiconductors were 13% off HSE06's."}}, "run_times": {"this_property": ["r²SCAN+rVV10 single point with band energies (9 atoms, 4×4×4 k-mesh, bands at 34 k-points): 18 s on 4 vCPUs (Intel Xeon).", "r²SCAN+rVV10 single point with band energies, 4 runs (9 atoms, 4×4×4 k-mesh): from 9 s (bands at 82 k-points) to 23 s (bands at 320 k-points) on 16 vCPUs (Intel Xeon), summing to 63 s.", "BoltzTraP2, band interpolation and Boltzmann transport (9 atoms, 4 bands, 246 irreducible k-points): 3 s on 4 vCPUs (Intel Xeon).", "Together these used 18 vCPU-minutes."]}}